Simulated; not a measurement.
{"formula": "TiTaCrRh", "space_group": "P4mm", "property": "electric field gradients and quadrupole couplings", "method": {"name": "r²SCAN", "program": "dft", "known_error": "In our tests on 74 crystals, 83 quadrupole couplings of various elements lay typically 10% from the measured ones, and within 25% four times in five, though small ones can be far off."}, "notes": ["The gradients are for atoms at rest. Vzz is the tensor's principal value of largest size. A coupling is the size of eQVzz/h, for the isotope's tabulated quadrupole moment Q (Stone, IAEA, INDC(NDS)-0833, 2021).", "Spin–orbit coupling is left out, which can move the gradients at and beside Ta. In our tests it moved some heavy elements' by next to nothing, and Bi's in Bi₂Se₃ by over half.", "The remaining notes are on the crystal's structure and ground state.", "r²SCAN puts the magnetic metals Cr, Fe and Co too low in energy beside many of their compounds, so one that has been made can seem unstable, most of all where that element is among its competing phases."], "caution": "Some of these results are doubtful; see the notes after them.", "values": {"sites": {"Ti": {"Vzz_1e21_V_per_m2": -0.57, "asymmetry": 0.0, "Vzz_axis": "along c (towards a neighbouring Ta)", "isotope": "49Ti", "quadrupole_coupling_size_MHz": 3.38, "highest_NQR_line_MHz": 0.724}, "Ta": {"Vzz_1e21_V_per_m2": 2.38, "asymmetry": 0.0, "isotope": "181Ta", "quadrupole_coupling_size_MHz": 182, "highest_NQR_line_MHz": 39.1}, "Cr": {"Vzz_1e21_V_per_m2": 3.59, "asymmetry": 0.0, "isotope": "53Cr", "quadrupole_coupling_size_MHz": 13.0, "highest_NQR_line_MHz": 6.52}, "Rh": {"Vzz_1e21_V_per_m2": -6.4, "asymmetry": 0.0}}}, "structure": {"cell": {"a": 3.076, "c": 6.199}, "sites": [["Ti", "1a", 0, 0, 0], ["Ta", "1a", 0, 0, 0.4717], ["Cr", "1b", 0.5, 0.5, 0.2365], ["Rh", "1b", 0.5, 0.5, 0.7421]], "relaxed_in": "r²SCAN", "starting_structure": "a calculated one from the Alexandria database"}, "ground_state": {"method": "r²SCAN", "program": "dft", "energy_above_hull_meV_per_atom": 53, "magnetic_order": "none"}, "notes_on_the_results": {"notes": ["At Ta, Cr and Rh, a coarser mesh of k-points may change the gradient by up to a quarter, or by 0.04 × 10²¹ V/m² where it is small."]}, "run_times": {"this_property": ["r²SCAN single point with electric field gradients (4 atoms, 16,848 k-points): 27 s on 16 vCPUs (Intel Xeon).", "r²SCAN single point with electric field gradients (4 atoms, 6,498 k-points): 23 s on 4 vCPUs (AMD EPYC).", "Together these used 8.7 vCPU-minutes."]}}